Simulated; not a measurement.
{"formula": "Y12Ni6Ga", "space_group": "Im-3", "property": "orbital make-up of the electronic states", "method": {"name": "r²SCAN, with Löwdin's projections of the states", "program": "our DFT code", "known_error": "In our tests on 61 crystals, our DFT code and VASP agreed within 0.05 eV on a centre and 1 point on a share nine times in ten, but another choice of orbitals often changes a share by 10 to 60% of itself, and typically moves a centre by 0.1 eV, or by 0.3 for an early metal's d and 0.7 for a metal's p."}, "notes": ["Our DFT code projects the states on free atoms' orbitals, made orthogonal by Löwdin's method, and our own script averages over energy, so counts and shares are approximate.", "A shell's centre is the mean energy of the middle 80% of its filled states, over all its element's atoms, and its marks are the means around their 10% and 90% points. Its count includes its share of the bonds, so a formally empty shell has one too.", "Energies are from the Fermi level, and states are counted down to −12 eV, or −17 for Y 4d, Ga 4s and Ga 4p. A shell may have gaps between its marks, so its centre is a mean and needn't be a level. Weight in a distant band can pull a mark far out, and the centre too.", "Densities of states are of both spins, and are converged to about 5%, except beside narrow peaks and in dips. Those at the Fermi level are averaged over about 0.1 eV, so beside a steep edge they take in its tail.", "The rest of the states lies in shells that aren't named, such as most elements' outer s, or in no orbital, as between the atoms. Most metals' empty p shells aren't projected on, so their neighbours' counts and shares take in part of that weight.", "The d shell of Y is wide enough to take in part of the neighbours' states, so its weight in the filled states and at the Fermi level can be too high."], "caution": "The crystal's structure or ground state is in some doubt; see the notes after the results.", "structure": {"cell": {"a": 9.674}, "sites": [["Y", "24g", 0, 0.1877, 0.3014], ["Ni", "12e", 0.1212, 0, 0.5], ["Ga", "2a", 0, 0, 0]], "relaxed_in": "r²SCAN", "starting_structure": "a calculated one from the Alexandria database"}, "values": {"filled_shells": {"Y 4d": {"electrons_per_atom": 2.1, "centre_eV": -1.54, "lower_mark_eV": -3.2, "upper_mark_eV": -0.2}, "Ni 3d": {"electrons_per_atom": 8.9, "centre_eV": -2.04, "lower_mark_eV": -2.8, "upper_mark_eV": -1.2}, "Ga 4s": {"electrons_per_atom": 1.3, "centre_eV": -5.9, "lower_mark_eV": -6.3, "upper_mark_eV": -3.9}, "Ga 4p": {"electrons_per_atom": 2.7, "centre_eV": -1.38, "lower_mark_eV": -3.0, "upper_mark_eV": -0.5}}, "states_at_the_fermi_level_per_eV_per_atom": 0.9, "mean_states_per_eV_per_atom_in_ranges_from_the_fermi_level": {"−1.5 to 0 eV": 0.94, "−0.3 to 0 eV": 0.85, "0 to 0.3 eV": 0.77, "0 to 1.5 eV": 0.98}, "shares_at_the_fermi_level_percent": {"Y 4d": 63, "Ni 3d": 15, "Ga 4p": 3, "the rest": 19}, "states_at_the_fermi_level_per_eV_per_atom_of_its_element": {"Y 4d": 0.9, "Ni 3d": 0.42, "Ga 4s": 0.012, "Ga 4p": 0.52}}, "ground_state": {"method": "r²SCAN", "program": "our DFT code", "energy_above_hull_meV_per_atom": 6, "magnetic_order": "ferromagnetic", "kind_of_order_is_decided_in_this_method": false}, "notes_on_the_results": {"notes": ["Within 1.5 eV of the Fermi level the density of states, per eV and atom and averaged over about 0.1 eV, is highest (1.87) at the lower end of that range. Within 1.5 eV of the Fermi level it is lowest (0.34) at +0.40 eV.", "The remaining notes are on the crystal's structure and ground state.", "The magnetic order is undecided, since the lowest states are too close to rank with confidence. DFT often gives a metal weak moments that the real one lacks, so this one's may not be real."]}, "run_times": {"this_property": ["Our DFT code, r²SCAN single point with density of states (19 atoms, 5×5×5 k-mesh, 10×10×10 k-mesh for the density of states, spin-polarised): 2.0 min on 16 vCPUs (Intel Xeon)."]}}